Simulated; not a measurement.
{"formula": "Fe7Ga12", "space_group": "P-1", "property": "plasma frequency and Fermi velocity", "method": {"name": "r²SCAN", "program": "The DFT code and BoltzTraP2 26.3.1", "known_error": "In our tests on 28 metals, its plasma frequencies missed the measured ones by 13% in the median and were mostly too high, most of all in the magnets Fe and FeSn, at 1.7 and 2.6 times the measured."}, "notes": ["BoltzTraP2 interpolated the bands from 3278 irreducible k-points. The sums over the Fermi surface are at 300 K, without spin–orbit coupling. The plasma frequency is Drude's, unscreened. All electrons are taken to have one mean free path λ, which isn't calculated. Correlations that make electrons heavier are left out.", "These are the figures of the magnetic order that is given, and can change much with that order.", "The remaining notes are on the crystal's structure and ground state.", "r²SCAN puts the magnetic metals Cr, Fe and Co too low in energy beside many of their compounds, so one that has been made can seem unstable, most of all where that element is among its competing phases.", "r²SCAN can give a metal moments that are too large, or that the real one lacks, and can choose the wrong order."], "caution": "The crystal's structure or ground state is in some doubt; see the notes after the results.", "values": {"plasma_frequency_eV": 3.77, "rms_fermi_velocity_1e5_m_per_s": 4.29, "resistivity_times_mean_free_path_1e-16_ohm_m2": 19.2, "lowest_plasma_frequency_eV": 3.39, "highest_plasma_frequency_eV": 4.15, "resistivity_times_mean_free_path_along_best_axis_1e-16_ohm_m2": 16.4, "resistivity_times_mean_free_path_along_worst_axis_1e-16_ohm_m2": 21.7, "spin_polarisation_of_current_percent": 68}, "structure": {"cell": {"a": 4.972, "b": 6.224, "c": 8.885, "alpha": 88.4, "beta": 78.01, "gamma": 82.71}, "sites": [["Fe", "1a", 0, 0, 0], ["Fe", "2i", 0.087, 0.362, 0.098], ["Fe", "2i", 0.2335, 0.5254, 0.5899], ["Fe", "2i", 0.4398, 0.8317, 0.4311], ["Ga", "2i", 0.0948, 0.1822, 0.5027], ["Ga", "2i", 0.2191, 0.2831, 0.821], ["Ga", "2i", 0.2755, 0.8662, 0.7213], ["Ga", "2i", 0.2751, 0.9953, 0.2007], ["Ga", "2i", 0.2949, 0.5106, 0.3035], ["Ga", "2i", 0.3807, 0.6901, 0.9822]], "relaxed_in": "r²SCAN", "starting_structure": "a guess, made by putting other elements into another crystal's structure, and relaxing or resizing it with learned potentials"}, "ground_state": {"method": "r²SCAN", "program": "dft", "energy_above_hull_meV_per_atom": 50, "magnetic_order": "ferromagnetic", "kind_of_order_is_decided_in_this_method": false}, "notes_on_the_results": {"notes": ["The plasma frequency is 4.15 eV at 21° from [10−1], 3.74 at 21° from [1−11] and 3.39 at 16° from [111], with a root mean square of 3.77.", "The resistivity times λ is 16.4 × 10⁻¹⁶ Ω m² at 24° from [10−1], 20.3 at 7° from [1−11] and 21.7 at 22° from [110], with a harmonic mean of 19.2.", "The mean plasma frequency is 3.46 eV for the majority spin and 1.51 eV for the minority spin, which add in squares. In these sums the two spins have 0.12 and 0.29 states per eV and atom, with root-mean-square velocities of 7.17 and 2.06 × 10⁵ m/s. With one relaxation time, the current's spin polarisation is 68%, in favour of the majority spin.", "The remaining notes are on the crystal's structure and ground state.", "The magnetic order is undecided, since the lowest states are too close to rank with confidence."]}, "run_times": {"this_property": ["r²SCAN single point with band energies, 16 runs (19 atoms, 384 k-points, spin-polarised): from 1.7 min (bands at 410 k-points) to 4.0 min (bands at 162 k-points) on 16 vCPUs, summing to 37 min.", "BoltzTraP2, band interpolation and Boltzmann transport, 3 runs (19 atoms, 15 bands): from 19 s (162 irreducible k-points) to 36 s (1,202 irreducible k-points) on 4 vCPUs (AMD EPYC), summing to 79 s.", "BoltzTraP2, band interpolation and Boltzmann transport (19 atoms, 15 bands, 3,278 irreducible k-points): 30 s on 32 vCPUs (AMD EPYC).", "Together these used 10 vCPU-hours."]}}